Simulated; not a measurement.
{"formula": "Y2As4O9", "space_group": "P-1", "property": "refractive index and optical absorption", "method": {"name": "r²SCAN by independent particles, moved to HSE06's gap, without excitons, local fields, phonons or spin–orbit coupling", "program": "dft", "known_error": "In our tests on 54 crystals with direct gaps over 1.2 eV, it missed the refractive index measured below the gap by 3% on average, while Abbe numbers were about a quarter too high, and absorption near the edge was often only half the measured."}, "notes": ["The remaining notes are on the crystal's structure and ground state.", "The gap in r²SCAN is typically 20 to 30% too narrow, by our tests."], "values": {"refractive_index_at_long_wavelengths": 1.95, "electronic_permittivity": 3.8, "refractive_index_at_589_nm": 1.99, "refractive_index_at_589_nm_by_polarisation": {"at 26° from c": 1.95, "at 36° from a": 2.01, "at 15° from b": 2.02}, "birefringence_at_long_wavelengths": 0.067, "birefringence_at_589_nm": 0.074, "abbe_number": 30, "onset_of_direct_absorption_at_1_per_μm_eV": 4.55, "onset_above_band_gap_eV": 0.17, "onset_of_direct_absorption_at_10_per_μm_eV": 5.04, "direct_absorption_at_589_nm_per_μm": 0, "efficiency_of_an_ideal_solar_cell_0.5_μm_thick_by_direct_absorption_percent": 0.0}, "structure": {"cell": {"a": 6.7, "b": 7.444, "c": 9.613, "alpha": 95.73, "beta": 104.07, "gamma": 104.51}, "sites": [["Y", "2i", 0.2224, 0.0318, 0.409], ["Y", "2i", 0.2565, 0.5594, 0.3813], ["As", "2i", 0.1849, 0.2714, 0.0715], ["As", "2i", 0.2433, 0.4177, 0.7112], ["As", "2i", 0.3077, 0.8525, 0.7047], ["As", "2i", 0.3212, 0.743, 0.0846], ["O", "2i", 0.014, 0.729, 0.3332], ["O", "2i", 0.1001, 0.829, 0.0004], ["O", "2i", 0.1249, 0.6041, 0.645], ["O", "2i", 0.1274, 0.966, 0.6232], ["O", "2i", 0.1774, 0.5156, 0.1223], ["O", "2i", 0.2189, 0.247, 0.2528], ["O", "2i", 0.3427, 0.3743, 0.559], ["O", "2i", 0.3745, 0.8426, 0.2644], ["O", "2i", 0.4103, 0.8296, 0.5505]], "relaxed_in": "r²SCAN", "starting_structure": "a guess, made by putting other elements into another crystal's structure, and relaxing or resizing it with learned potentials"}, "ground_state": {"method": "r²SCAN", "program": "dft", "energy_above_hull_meV_per_atom": 8, "magnetic_order": "none"}, "notes_on_the_results": {"notes": ["Every transition is moved up by 0.80 eV, which makes the least direct gap 4.48 eV, as in HSE06. The band gap in HSE06 is 4.38 eV, and without phonons nothing is absorbed between the two.", "The transition across r²SCAN's least direct gap, at Γ, is weak: its Kane energy 2|p|²/m is 0.20 eV, as a mean over polarisations. The first transition at that point whose mean Kane energy is 1 eV or more lies 1.04 eV higher.", "Some polarisation reaches 1 per μm at 4.48 eV, and at 4.86 eV all of them do, a spread of 0.37 eV. The first polarisation lies at 38° from a and the last at 44° from b, 62° apart.", "Up to 11 eV, the mean ε₂, smoothed by 0.1 eV, has a peak of 4.5 at 10.1 eV.", "The onsets share the error of HSE06's gap. In our tests on crystals other than halides to which it gave 4 to 6 eV, HSE06 missed 14 measured band gaps by 0.4 eV on average, nearly always too narrow, and 28 edges of absorption by as much, either way."]}, "run_times": {"this_property": ["HSE06 single point with band energies (30 atoms, 18 k-points, bands at 6 k-points): 35 s on 16 vCPUs (AMD EPYC).", "r²SCAN single point with independent-particle optics (30 atoms, 48 k-points, 249 bands, k·p interpolation between the k-points): 59 s on 16 vCPUs (AMD EPYC).", "r²SCAN single point with independent-particle optics (30 atoms, 48 k-points, 1 k-point for the optics, 73 empty bands): 25 s on 16 vCPUs (AMD EPYC).", "Together these used 32 vCPU-minutes."]}}